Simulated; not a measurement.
{"material": "amorphous Ge₉Te₈₀Se₁₁", "family": "selector and phase-change alloys", "design": {"base": "Te", "second": "Se", "second_percent": 11, "third": "Ge", "third_percent": 9, "fourth": null, "fourth_percent": 0}, "nominal_atomic_percent": {"Ge": 9.0, "Se": 11.0, "Te": 80.0}, "method": "One cell of this glass, which learned potentials quenched from the melt and DFT then relaxed. One cell's values scatter about the glass's. The melts were cooled under a load, which was chosen to bring six trial glasses near their measured densities. So fast a quench leaves more disorder than a real glass has, and the composition may really crystallise or unmix. VASP then calculated the cells in r²SCAN+rVV10 at one k-point, without spin. A cell counts as relaxed if no force is over 0.15 eV/Å. A learned potential proposes how the ions follow a strain or a field, and directions in which it slides are pinned. That can leave one cell's modulus a fifth too high. The moduli are Voigt's averages, an upper bound. Neighbours are counted within 0.4 Å of the sum of their covalent radii but not across four-membered rings, and their means are over the atoms. The mean bond length averages each kind of bond's median. The formation energy is from the elements' crystals and molecules, whose runs had their own cutoff and k-meshes, with no correction. The electrons' responses are plain r²SCAN's. The spectrum is of independent electrons on a finer mesh, with the empty bands raised by HSE06's shift. Tauc's line is fitted where α is 100,000 to 400,000 per cm. The index is at 1550 nm, from that spectrum alone. The index leaves out the defects' absorption, below the Tauc gap or under 0.25 eV in r²SCAN. A nearly gapless cell's index can be a fifth from the others'.", "check_against_measurements": {"summary": "Against measurements on chalcogenide films and glasses, this method's mean error, and its root-mean-square error in a change, were: density 3% low and 4% (32 cases, and 1 with no value); Young's modulus 14% low and 20% (32 cases); index 7% high and 11% (18 cases); dielectric constant κ 4% high and 24% (8 cases, and 2 with no value); Tauc gap 22% low and 29% (27 cases). Over amorphous materials of all sorts, they were 1% high and 2% for 50 bond lengths, and 1% high and 13% for 53 coordination numbers. Between like materials the Tauc gap did no better than predicting no change. There were too few cases to judge dielectric constant κ. No formation energy or thermal conductivity was compared.", "properties": {"density": {"bar": "met", "least_change_taken_as_resolved": "10%"}, "Young's modulus": {"bar": "missed, with an error in a change of 20%, against a bar of 13% and 44% for predicting no change", "least_change_taken_as_resolved": "22%"}, "refractive index": {"bar": "missed, with an error in a change of 11%, against a bar of 3.5% and 22% for predicting no change", "least_change_taken_as_resolved": "13%"}, "mean bond length": {"bar": "missed, with an error in a change of 2.7% among films, against a bar of 2% and 22% for predicting no change", "least_change_taken_as_resolved": "4%"}, "mean coordination number": {"bar": "missed, with an error in a change of 13% (15% among films), against a bar of 10% and 69% for predicting no change", "least_change_taken_as_resolved": "17%"}}, "failed": {"Tauc gap, between like materials": "an error in a change of 29%, against a bar of 9% and 24% for predicting no change"}}, "atoms_in_the_cell": {"Ge": 9, "Se": 11, "Te": 80}, "density_g_per_cm3": 5.479, "youngs_modulus_gpa": 19.491, "mean_coordination": 2.34, "mean_bond_length_angstrom": 2.731, "formation_energy_ev_per_atom": 0.076, "refractive_index": 4.479, "tauc_gap_ev": 0.647, "bulk_modulus_gpa": 13.501, "shear_modulus_gpa": 7.738, "hse06_gap_between_levels_at_gamma_ev": 0.35, "failures": ["It gave no response to a field. Its gap in r²SCAN is under 0.25 eV, which is too narrow for a finite field."], "structure_from_the_learned_potential": {"cubic_cell_side_angstrom": 15.065, "positions_angstrom": {"Ge": [[11.837, 3.33, 6.32], [6.046, 6.856, 0.531], [13.747, 9.176, 4.959], [9.33, 5.858, 6.34], [1.807, 7.131, 9.757], [9.929, 9.639, 14.258], [3.971, 9.73, 9.16], [5.477, 6.349, 10.336], [11.06, 8.895, 7.304]], "Se": [[14.625, 6.62, 10.383], [3.261, 5.531, 10.823], [2.035, 9.407, 10.491], [13.285, 9.777, 7.226], [2.97, 13.205, 6.906], [11.487, 6.56, 7.032], [8.977, 6.006, 3.973], [5.813, 8.705, 10.266], [9.605, 9.78, 5.711], [7.631, 7.217, 7.286], [8.19, 10.101, 12.657]], "Te": [[5.639, 0.73, 7.244], [14.828, 2.958, 2.988], [6.018, 2.571, 11.355], [8.168, 4.077, 12.909], [9.908, 11.802, 0.608], [9.297, 7.542, 0.623], [10.655, 12.89, 8.575], [4.591, 1.515, 4.734], [10.794, 6.983, 11.683], [9.158, 14.372, 5.803], [2.14, 3.043, 6.271], [1.618, 0.205, 1.452], [1.753, 0.598, 9.486], [12.826, 14.492, 3.652], [12.15, 8.994, 13.014], [14.551, 6.652, 4.777], [0.639, 8.316, 13.982], [6.845, 12.87, 5.045], [9.153, 3.326, 6.819], [11.471, 9.125, 3.634], [6.039, 5.26, 7.992], [14.98, 13.394, 9.915], [14.994, 3.99, 7.639], [11.734, 0.785, 9.665], [11.585, 2.745, 3.648], [7.909, 9.705, 2.553], [4.885, 11.386, 12.836], [12.07, 0.727, 6.798], [5.835, 4.099, 4.677], [7.042, 13.792, 2.025], [11.926, 3.531, 10.212], [7.691, 1.301, 2.618], [11.24, 5.393, 2.929], [9.915, 9.295, 9.619], [1.895, 7.002, 7.17], [8.264, 13.343, 9.964], [12.858, 14.367, 0.851], [4.344, 11.39, 2.555], [3.357, 7.995, 13.681], [3.824, 8.991, 6.701], [13.024, 8.343, 1.292], [2.32, 14.158, 4.482], [10.96, 12.621, 4.519], [3.521, 5.367, 3.902], [4.236, 2.586, 8.825], [6.716, 11.105, 7.303], [11.699, 14.903, 12.744], [3.957, 14.495, 0.214], [0.457, 11.05, 4.265], [9.206, 4.19, 10.042], [14.889, 5.913, 12.847], [3.566, 8.781, 3.066], [8.466, 1.205, 10.044], [8.971, 12.613, 12.894], [11.699, 11.202, 10.539], [6.276, 13.823, 12.829], [2.42, 12.444, 11.772], [7.302, 4.536, 0.982], [13.186, 11.539, 0.769], [14.482, 14.234, 12.893], [0.327, 1.769, 13.425], [2.525, 2.816, 2.271], [5.637, 2.31, 0.48], [14.053, 4.608, 0.824], [0.866, 11.955, 7.553], [4.058, 3.436, 13.401], [6.124, 7.637, 3.352], [6.865, 6.605, 12.585], [0.369, 7.294, 2.276], [8.948, 1.047, 13.455], [0.804, 11.329, 1.471], [3.478, 5.89, 0.397], [0.363, 2.801, 10.294], [4.897, 12.142, 9.172], [3.181, 0.064, 12.591], [0.479, 0.882, 5.551], [6.069, 10.71, 0.519], [10.754, 5.531, 14.142], [12.838, 2.711, 14.166], [9.942, 1.564, 0.973]]}}, "structure_relaxed_by_dft": {"cubic_cell_side_angstrom": 15.262, "positions_angstrom": {"Ge": [[12.023, 3.41, 6.478], [5.843, 6.867, 0.695], [14.004, 9.133, 5.037], [9.506, 6.016, 6.39], [1.941, 7.352, 9.982], [10.029, 9.557, 14.381], [3.893, 10.138, 9.485], [5.551, 6.839, 10.487], [11.423, 8.893, 7.462]], "Se": [[14.962, 6.722, 10.538], [3.446, 5.964, 11.214], [1.983, 9.605, 10.793], [13.674, 9.684, 7.381], [2.903, 13.595, 6.843], [11.735, 6.552, 7.065], [9.118, 6.035, 4.026], [5.843, 9.196, 10.492], [9.894, 9.868, 6.022], [7.858, 7.45, 7.416], [8.485, 10.253, 12.695]], "Te": [[5.881, 0.354, 6.524], [14.834, 2.978, 2.972], [6.12, 1.919, 11.241], [8.316, 4.286, 12.793], [10.08, 11.495, 0.842], [9.313, 7.468, 0.585], [10.689, 12.977, 8.601], [4.396, 1.518, 4.42], [10.944, 7.121, 11.667], [9.777, 14.862, 5.919], [2.37, 3.243, 6.383], [1.258, 0.18, 1.33], [2.246, 0.995, 9.479], [13.198, 14.424, 3.562], [12.312, 8.956, 13.179], [15.046, 6.672, 4.739], [0.572, 8.38, 14.174], [7.164, 13.497, 5.069], [9.262, 3.464, 6.833], [11.584, 9.219, 3.885], [6.131, 5.678, 8.207], [0.037, 13.617, 9.978], [0.259, 4.337, 7.823], [11.989, 0.759, 9.812], [11.703, 2.742, 3.809], [8.565, 9.707, 2.491], [5.253, 11.957, 13.408], [12.333, 0.765, 6.929], [5.539, 4.181, 4.407], [7.222, 13.992, 2.278], [12.061, 3.497, 10.186], [7.782, 1.422, 2.506], [11.424, 5.415, 3.094], [10.159, 9.338, 9.734], [2.113, 7.143, 7.38], [8.182, 13.229, 9.989], [12.875, 14.315, 0.835], [4.616, 11.52, 2.767], [3.306, 8.164, 14.662], [3.693, 9.493, 6.983], [12.953, 8.283, 1.429], [1.945, 14.525, 4.62], [11.296, 12.794, 4.721], [3.112, 5.341, 3.806], [4.531, 2.57, 8.992], [6.643, 12.117, 7.921], [11.573, 15.225, 12.867], [3.399, 14.267, 0.049], [0.51, 11.045, 4.357], [9.318, 4.024, 9.89], [0.031, 5.95, 12.97], [3.731, 8.971, 3.457], [8.483, 0.982, 9.94], [9.653, 12.609, 12.823], [11.884, 11.346, 10.557], [7.156, 14.025, 13.594], [2.062, 12.705, 11.79], [7.149, 4.508, 0.719], [13.425, 11.421, 0.836], [14.385, 14.156, 13.097], [0.193, 1.442, 13.413], [2.308, 2.677, 2.12], [5.518, 2.303, 0.183], [14.194, 4.495, 0.668], [0.848, 12.29, 7.672], [3.834, 3.057, 13.303], [6.157, 7.612, 3.388], [7.067, 6.841, 12.583], [0.226, 7.429, 2.118], [9.143, 1.324, 13.659], [0.813, 11.324, 1.589], [3.234, 5.736, 0.719], [0.531, 2.911, 10.476], [4.35, 12.703, 9.819], [3.079, 0.123, 12.736], [0.417, 1.266, 5.789], [6.121, 10.791, 0.559], [10.611, 5.377, 14.07], [12.962, 2.626, 14.217], [10.112, 1.725, 1.041]]}}, "run_times": ["melt and quench on a learned NEP in LAMMPS, and an anneal on PET-MAD-S 1.6, 6 runs (100 atoms): 778 to 1,243 s each on 4 vCPUs (AMD EPYC).", "r²SCAN+rVV10 relaxation in VASP, 6 runs (100 atoms): 820 to 3,302 s each on 16 vCPUs (AMD EPYC, Intel Xeon).", "a step, with no result, 4 runs: 62 to 175 s each on 16 vCPUs (AMD EPYC, Intel Xeon).", "r²SCAN+rVV10 elastic constants in VASP, 6 runs (100 atoms): 1,043 to 1,865 s each on 16 vCPUs (AMD EPYC, Intel Xeon).", "HSE06 levels in VASP, 4 runs (100 atoms): 204 to 352 s each on 16 vCPUs (AMD EPYC).", "r²SCAN optical spectrum in VASP, 4 runs (100 atoms): 662 to 1,090 s each on 16 vCPUs (AMD EPYC)."]}